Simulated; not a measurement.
{"formula": "Cs2HfI4Br2", "space_group": "C2/m", "property": "electric field gradients and quadrupole couplings", "method": {"name": "r²SCAN+rVV10", "program": "dft", "known_error": "In our tests on 74 crystals, 83 quadrupole couplings of various elements lay typically 10% from the measured ones, and within 25% four times in five, though small ones can be far off."}, "notes": ["The gradients are for atoms at rest. Vzz is the tensor's principal value of largest size. A coupling is the size of eQVzz/h, for the isotope's tabulated quadrupole moment Q (Stone, IAEA, INDC(NDS)-0833, 2021).", "Spin–orbit coupling is left out, which can move the gradients at and beside Hf and I. In our tests it moved some heavy elements' by next to nothing, and Bi's in Bi₂Se₃ by over half.", "The remaining notes are on the crystal's structure and ground state.", "The gap of a halide in r²SCAN+rVV10 is typically 25 to 35% too narrow, by our tests.", "With spin–orbit coupling a gap in r²SCAN+rVV10 is usually too narrow, so it needn't be nearer the real one than the gap without."], "structure": {"cell": {"a": 13.459, "b": 8.124, "c": 6.648, "beta": 95.02}, "sites": [["Cs", "4i", 0.3393, 0, 0.7217], ["Hf", "2a", 0, 0, 0], ["I", "8j", 0.0947, 0.2491, 0.781], ["Br", "4i", 0.1512, 0, 0.2677]], "relaxed_in": "r²SCAN+rVV10", "starting_structure": "a calculated one from the Alexandria database"}, "values": {"sites": {"Cs": {"Vzz_1e21_V_per_m2": -1.26, "asymmetry": 0.56, "isotope": "133Cs", "quadrupole_coupling_size_MHz": 0.104, "highest_NQR_line_MHz": 0.022}, "Hf": {"Vzz_1e21_V_per_m2": -13.2, "asymmetry": 0.09, "isotope": "177Hf", "quadrupole_coupling_size_MHz": 1077, "highest_NQR_line_MHz": 231}, "I": {"Vzz_1e21_V_per_m2": 25.3, "asymmetry": 0.25, "isotope": "127I", "quadrupole_coupling_size_MHz": 422, "highest_NQR_line_MHz": 125}, "Br": {"Vzz_1e21_V_per_m2": 14.4, "asymmetry": 0.33, "Vzz_axis": "towards a neighbouring Hf", "isotope": "79Br", "quadrupole_coupling_size_MHz": 107, "highest_NQR_line_MHz": 54.7}}}, "ground_state": {"method": "r²SCAN+rVV10", "program": "dft", "energy_above_hull_meV_per_atom": 27, "magnetic_order": "none"}, "notes_on_the_results": {"notes": ["By Löwdin's projections, Br's p orbital along the axis of Vzz holds 1.70 electrons, and the two across it 1.83 each on average. These counts move charge from anions to cations, so they compare only between sites with like neighbours, and to about 0.03 electron. In our tests an imbalance of under 0.2 electron followed the gradient poorly."]}, "run_times": {"this_property": ["r²SCAN+rVV10 single point with electric field gradients (9 atoms, 96 k-points): 26 s on 4 vCPUs (Intel Xeon).", "r²SCAN+rVV10 single point (9 atoms, 96 k-points): 36 s on 4 vCPUs (Intel Xeon).", "Together these used 4.1 vCPU-minutes."]}}